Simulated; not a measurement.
{"formula": "Y4CO", "space_group": "P2/m", "property": "one free layer's structure and bands, and the energy to peel it off the crystal", "method": {"name": "r²SCAN+rVV10", "program": "dft", "known_error": "Layers with moments or a Hubbard U are all but untested against measurement, and in our tests of r²SCAN+rVV10 on others its exfoliation energies lay within the wide scatter of measurements for three crystals and 35% under the one measurement for a fourth, and of gapless layers only graphene has been compared, whose work function it put 0.3 eV too low."}, "notes": ["The layer's values leave out spin–orbit coupling.", "The free layer keeps the order of spins that it has within the crystal, and no other was tried.", "r²SCAN can give a metal moments that the real one lacks, so the layer's may be false, and so may the bands that it has with them.", "The layer was relaxed with about 14 Å of vacuum between its images, keeping its symmetry, and wasn't tested for distortions or unstable vibrations. Its cell is converged to about 0.3% by its stress, with any steps made between relaxations in fixed cells.", "The space group and the ground state are the bulk crystal's, as are the sizes of the errors in the later notes, though their warnings about the method hold for the layer too."], "caution": "Some of these results are doubtful; see the notes after them.", "structure": {"free_layer": {"layer_group_in_its_standard_setting": "p2/m11", "cell": {"a": 3.506, "b": 6.042, "gamma": 90.0}, "columns": ["element", "x", "y", "height_Å"], "atoms": [["Y", 0.5, 0.6651, -1.383], ["Y", 0.0, 0.1691, -1.345], ["Y", 0.0, 0.8309, 1.345], ["Y", 0.5, 0.3349, 1.383], ["C", 0.0, 0.5, 0.0], ["O", 0.5, 0.0, 0.0]], "relaxed_in": "r²SCAN+rVV10"}, "bulk_crystal": {"cell": {"a": 5.911, "b": 3.563, "c": 6.101, "beta": 90.13}, "sites": [["Y", "2m", 0.2293, 0, 0.6681], ["Y", "2n", 0.2314, 0.5, 0.1675], ["C", "1a", 0, 0, 0], ["O", "1f", 0, 0.5, 0.5]], "relaxed_in": "r²SCAN+rVV10", "starting_structure": "a calculated one from the Alexandria database"}}, "values": {"exfoliation_energy_meV_per_Å2": 138.3, "exfoliation_energy_meV_per_atom": 501, "layer_band_gap_eV": 0.0, "layer_states_at_fermi_level_per_eV_per_atom": 0.38, "layer_work_function_eV": 3.73, "layer_magnetic_order": "antiferromagnetic", "layer_thickness_between_outermost_nuclei_Å": 2.77, "layer_strain_when_freed_percent": {"least": -1.6, "greatest": -1.0}, "layer_spacing_in_the_crystal_Å": 5.91, "shortest_contact_between_layers_Å": 3.78}, "ground_state": {"method": "r²SCAN+rVV10", "program": "dft", "energy_above_hull_meV_per_atom": 70, "magnetic_order": "antiferromagnetic"}, "notes_on_the_results": {"notes": ["The shortest contact between the crystal's layers is Y–Y, which may be partly a chemical bond, unlike those in the van der Waals crystals of our tests.", "The remaining notes are on the crystal's structure and ground state.", "Only some starts reach its moments, and DFT often gives such a metal moments that the real one lacks, so this one's may not be real."]}, "run_times": {"this_property": ["r²SCAN+rVV10 single point, 11 runs (6 atoms, spin-polarised): from 24 s (144 k-points, cell with vacuum) to 2.3 min (1,584 k-points) on 16 vCPUs (AMD EPYC), summing to 11 min.", "r²SCAN+rVV10 relaxation in a fixed cell, 4 runs (6 atoms, 144 k-points, spin-polarised, cell with vacuum, 4 steps): 31 to 34 s each on 16 vCPUs (AMD EPYC), summing to 2.1 min.", "r²SCAN+rVV10 single point with band energies (6 atoms, 144 k-points, bands at 187 k-points, spin-polarised, cell with vacuum): 49 s on 16 vCPUs (AMD EPYC).", "Together these used 3.6 vCPU-hours."]}}